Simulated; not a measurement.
{"formula": "C6H8ClNO", "space_group": "P2_1/c", "property": "Bader charges", "method": {"name": "r²SCAN+rVV10, with Bader's analysis of the density", "program": "our DFT code", "known_error": "In our tests on over 100 crystals, our DFT code's and VASP's mean charges of an element differed by 0.01 e in the median, and by about 0.3 e at most, in perchlorates, where our DFT code's match a calculation with all the electrons."}, "notes": ["Sites are numbered by element in the order of the structure's list, and are given only where an element's atoms differ by 0.05 e or more.", "A Bader charge is not an oxidation state: in a salt it's usually smaller, and in an alloy it also counts how the atoms share the space.", "Our own script averages the atoms' charges, and gives any maximum of the density on a bond between two like atoms of a non-metal or metalloid to those atoms.", "The remaining notes are on the crystal's structure and ground state.", "In a crystal of molecules, the gap in r²SCAN+rVV10 was typically 35 to 45% narrower than by G₀W₀ in our tests."], "structure": {"cell": {"a": 6.8, "b": 8.109, "c": 12.509, "beta": 110.66}, "sites": [["C", "4e", 0.1396, 0.1711, 0.4942], ["C", "4e", 0.1487, 0.4005, 0.3563], ["C", "4e", 0.18, 0.1555, 0.9659], ["C", "4e", 0.197, 0.5626, 0.3407], ["C", "4e", 0.2758, 0.6687, 0.434], ["C", "4e", 0.3052, 0.6078, 0.5412], ["H", "4e", -0.0228, 0.138, 0.4429], ["H", "4e", 0.0931, 0.1833, 0.7845], ["H", "4e", 0.1778, 0.6057, 0.2557], ["H", "4e", 0.2414, 0.0895, 0.4664], ["H", "4e", 0.2846, 0.0913, 0.1363], ["H", "4e", 0.3091, 0.0967, 0.6459], ["H", "4e", 0.3166, 0.7047, 0.9233], ["H", "4e", 0.3704, 0.679, 0.6192], ["O", "4e", 0.172, 0.3473, 0.1107], ["N", "4e", 0.2555, 0.05, 0.0533], ["Cl", "4e", 0.4254, 0.0406, 0.3155]], "relaxed_in": "r²SCAN+rVV10", "starting_structure": "a measured one from the Crystallography Open Database"}, "values": {"mean_charges_e": {"C": 0.25, "H": 0.23, "O": -1.19, "N": -1.38, "Cl": -0.77}, "charges_of_unlike_sites_e": {"C1": 0.55, "C2": 0.02, "C3": 0.49, "C4": -0.01, "C5": 0.02, "C6": 0.44, "H1": 0.06, "H2": 0.13, "H3": 0.09, "H4": 0.11, "H5": 0.52, "H6": 0.61, "H7": 0.14, "H8": 0.17}, "mean_basin_volumes_Å3": {"C": 9.7, "H": 5.0, "O": 15.7, "N": 12.3, "Cl": 35.3}}, "ground_state": {"method": "r²SCAN+rVV10", "program": "our DFT code", "energy_above_hull_meV_per_atom": 200, "magnetic_order": "none"}, "notes_on_the_results": {"notes": ["The remaining notes are on the crystal's structure and ground state.", "Another structure of this formula, a measured one (COD 7207517) in space group P2_1/c too, made of separate Cl and C₆H₈ON groups whose atoms are bonded differently, lies 37 meV per atom below the crystal."]}, "run_times": {"this_property": ["Our DFT code, r²SCAN+rVV10 single point with Bader charges (68 atoms, 72 k-points): 24 s on 16 vCPUs (AMD EPYC)."]}}